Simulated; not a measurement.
{"formula": "CuCoPdO4", "space_group": "Imma", "property": "lattice thermal conductivity", "of": {"temperature_K": 600}, "method": {"name": "the phonons' Boltzmann equation with three-phonon, four-phonon and isotope scattering, and wave-like tunnelling between branches, on forces from r²SCAN+U", "program": "The DFT code, phono3py 4.13 and FourPhonon 1.3, with our own scripts for the force constants", "known_error": "In our test of r²SCAN near 300 K on 44 crystals that are bonded in three dimensions, it lay typically 13% above single crystals' measured values and 50% above polycrystals', and one in ten was off by a factor of 2."}, "notes": ["The crystal is taken as perfectly ordered, and any mixing of its elements on one kind of site, as in a solid solution, would usually lower the conductivity, and greatly if their masses differ widely.", "The conductivity is a mean over directions, for the perfect lattice as it is at 0 K, whether or not that survives to this temperature.", "The force constants were fitted to the forces in 100 randomly displaced supercells, with Born charges found by perturbation theory with r²SCAN+U.", "The strongest bonds set the cubic forces' share, which says little of a loosely held atom.", "The carriers' medians are weighted by the heat that each mode carries, and that of the free path needn't be the product of the other two. These medians follow whichever modes still carry the heat, so more scattering can raise them.", "Branches are counted from the lowest at each wavevector.", "The phonons' mesh has 630 wavevectors, and a listed mode's share of the heat is that of all its equivalent wavevectors together. The modes nearest Γ also stand for the longer waves that the mesh misses, so their shares, and those of the lowest frequencies, depend on the mesh.", "Tunnelling between branches is in the conductivity, and is left out of the shares of the heat and of the medians.", "An element's sites are numbered in the order in which the structure lists them.", "Wavevectors q are in the reciprocal axes of the conventional cell.", "The remaining notes are on the crystal's structure and ground state.", "r²SCAN binds monovalent Cu in oxides too weakly against divalent Cu and the metal, by about 0.1 eV for each Cu atom in our test against measurement. So it makes Cu₂O unstable against CuO and Cu, though the real one is stable.", "r²SCAN+U puts Cu's and Ag's filled d levels too high, so such a compound's gap is typically 0.8 to 1.5 eV too narrow, and can close."], "caution": "The crystal's structure or ground state is in some doubt; see the notes after the results.", "structure": {"cell": {"a": 5.743, "b": 5.998, "c": 8.312}, "sites": [["Cu", "4e", 0, 0.25, 0.6337], ["Co", "4c", 0.25, 0.25, 0.25], ["Pd", "4a", 0, 0, 0], ["O", "8h", 0, 0.0351, 0.2432], ["O", "8i", 0.2364, 0.25, 0.0185]], "relaxed_in": "r²SCAN+U (U = 2.3 eV on Co)", "starting_structure": "a calculated one from the Alexandria database"}, "values": {"conductivity_W_per_m_K": 8.5, "conductivity_by_axis_W_per_m_K": {"a": 8.2, "b": 8.9, "c": 8.5}, "isotopically_pure_conductivity_W_per_m_K": 8.6, "conductivity_in_100_nm_grains_W_per_m_K": 5.6, "conductivity_by_axis_within_one_100_nm_grain_W_per_m_K": {"a": 5.6, "b": 6.0, "c": 5.3}, "frequency_below_which_heat_is_carried_in_100_nm_grains_cm-1": {"50%": 88, "90%": 308}, "percent_of_heat_by_the_lowest_three_branches_in_100_nm_grains": 68, "lattice_thermal_diffusivity_mm2_per_s": 2.3, "isochoric_heat_capacity_MJ_per_m3_K": 3.73, "heat_carriers": {"median_free_path_nm": 38, "median_speed_km_per_s": 3.2, "median_lifetime_ps": 10, "percent_of_heat_capacity_that_carries_half_the_heat": 0.75}, "frequency_below_which_heat_is_carried_cm-1": {"50%": 68, "90%": 233}, "percent_of_heat_by_frequency_cm-1": {"0 to 50": 32, "50 to 100": 40, "100 to 150": 8, "150 to 200": 5, "200 to 250": 7, "250 to 300": 2, "300 to 350": 1, "350 to 400": 2, "over 400": 4}, "percent_of_heat_by_branch": {"1": 29, "2": 32, "3": 17, "4": 1, "5": 0, "6": 0, "7 to 42": 21}, "modes_that_carry_the_most_heat": [{"branch": 3, "at": "q = (1/9, 0, 0)", "equivalent_wavevectors": 2, "frequency_cm-1": 41, "speed_km_per_s": 6.2, "lifetime_ps": 40, "percent_of_heat": 2.6}, {"branch": 2, "at": "q = (0, 0, 1/5)", "equivalent_wavevectors": 2, "frequency_cm-1": 28, "speed_km_per_s": 3.5, "lifetime_ps": 92, "percent_of_heat": 2.5}, {"branch": 1, "at": "q = (0, 0, 1/5)", "equivalent_wavevectors": 2, "frequency_cm-1": 27, "speed_km_per_s": 3.3, "lifetime_ps": 94, "percent_of_heat": 2.4}, {"branch": 2, "at": "q = (0, 1/7, 0)", "equivalent_wavevectors": 2, "frequency_cm-1": 28, "speed_km_per_s": 3.5, "lifetime_ps": 85, "percent_of_heat": 2.4}, {"branch": 2, "at": "q = (1/9, 1/7, 1/5)", "equivalent_wavevectors": 8, "frequency_cm-1": 44, "speed_km_per_s": 3.4, "lifetime_ps": 32, "percent_of_heat": 2.3}, {"branch": 3, "at": "q = (0, 0, 1/5)", "equivalent_wavevectors": 2, "frequency_cm-1": 51, "speed_km_per_s": 6.2, "lifetime_ps": 23, "percent_of_heat": 2.1}, {"branch": 2, "at": "q = (1/9, 1/7, 0)", "equivalent_wavevectors": 4, "frequency_cm-1": 35, "speed_km_per_s": 3.3, "lifetime_ps": 51, "percent_of_heat": 2.1}, {"branch": 1, "at": "q = (1/9, 1/7, 0)", "equivalent_wavevectors": 4, "frequency_cm-1": 35, "speed_km_per_s": 3.4, "lifetime_ps": 50, "percent_of_heat": 2.0}], "heat_capacity_weighted_anharmonic_linewidth_percent_of_frequency": 2.2, "cubic_forces_at_classical_thermal_displacements_percent_of_harmonic": 20, "four_phonon_percent_of_heat_carrying_phonons_scattering": 13, "tunnelling_percent_of_conductivity": 5}, "ground_state": {"method": "r²SCAN+U", "program": "dft", "energy_above_hull_meV_per_atom": 36, "magnetic_order": "none"}, "notes_on_the_results": {"notes": ["The conductivity would be 17% higher without four-phonon scattering, and unchanged in the relaxation-time approximation.", "Our own correction for the longest sound waves, which phono3py's mesh samples poorly, gives 14% of the conductivity.", "The grains' walls are taken to scatter every phonon. The conductivity in grains includes 0.45 W/(m K) of tunnelling, which was calculated again with the walls' scattering added to the modes' widths. The values by axis within one grain include tunnelling.", "Tunnelling isn't calculated again for the mean values without four-phonon scattering and with one isotope of each element, but is held at 0.45 W/(m K).", "By the fitted force constants, the lowest optical mode at Γ is 138 cm⁻¹, moving the atoms mostly along b, with 98% of its kinetic energy on Cu; and the lowest mode of the waves that double the cell, at q = (0, 1/2, 1/2), is 87 cm⁻¹, moving the atoms mostly along a, with 31% of its kinetic energy on Cu, 28% on Pd, 22% on Co and 20% on O (10% on O1). A mode can be low because its atoms are heavy, so these shares needn't show which atom is held most loosely.", "A separate calculation of its harmonic spectrum, by frozen waves, found no imaginary mode at its own wavevectors.", "The remaining notes are on the crystal's structure and ground state.", "One compound that might be among its lowest competing phases, Cu₅Co₁₉O₃₂ (structure by analogy, space group R3m, with 56 atoms in its primitive cell), went uncalculated, so the energy above the hull may be too low."]}, "run_times": {"this_property": ["Drawing of randomly displaced supercells: 2 s on 4 vCPUs (AMD EPYC).", "r²SCAN+U single point, 104 runs: from 11 s (42 atoms, 36 k-points) to 3.7 min (70 atoms, 72 k-points) on 16 vCPUs, summing to 93 min.", "r²SCAN+U DFPT permittivity and Born charges with their ground state (14 atoms, 300 k-points, further k-points of its own for the field's response): 78 s on 16 vCPUs (Intel Xeon).", "phono3py and FourPhonon, phonon Boltzmann transport with three-phonon scattering and randomly sampled four-phonon processes, after a fit of force constants to given forces (14 atoms, 630 three-phonon q-points): 3.4 min on 16 vCPUs (AMD EPYC).", "Together these used 26 vCPU-hours."]}}